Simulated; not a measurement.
{"formula": "BaAg2Te2", "space_group": "Pnma", "property": "surface energy and band edges", "of": {"face": "(0 0 1)", "termination": "Te, with Ag at 0.33 Å beneath it as cut"}, "method": {"name": "r²SCAN+rVV10 on a slab, with HSE06 for the band edges that are marked so", "program": "our DFT code", "known_error": "In our tests on ten faces, ionisation energies were on average 0.4 eV off in HSE06 and 0.8 in r²SCAN, and up to 1.1 and 1.7 too low (MgO), and seven faces' affinities 0.3 and 0.4 eV off on average, and up to 0.9 and 1.2; the surface energy is untested."}, "notes": ["The band edges are the crystal's own, and leave out the face's states in the gap.", "The slab is bare and stoichiometric. A learned potential (PET-OMat) chose its cut and starting positions, from which r²SCAN+rVV10 relaxed it, with its middle held. A reconstruction may have been missed.", "The remaining notes are on the crystal's structure and ground state.", "r²SCAN+rVV10 puts Cu's and Ag's filled d levels too high, so such a compound's gap is typically 0.6 to 1.1 eV too narrow, and can close.", "With spin–orbit coupling a gap in r²SCAN+rVV10 is usually too narrow, so it needn't be nearer the real one than the gap without."], "caution": "The crystal's structure or ground state is in some doubt; see the notes after the results.", "values": {"surface_energy_J_per_m2": 0.69, "ionisation_energy_eV": 5.11, "electron_affinity_eV": 4.01, "ionisation_energy_hse06_eV": 5.36, "electron_affinity_hse06_eV": 3.89, "gap_at_face_eV": 0.58, "filled_surface_states_above_valence_top_eV": 0.52, "tensile_surface_stress_averaged_over_directions_N_per_m": -0.1, "outer_atoms_move_out_from_slab_middle_A": {"Te": 0.09}}, "structure": {"cell": {"a": 10.908, "b": 4.602, "c": 11.824}, "sites": [["Ag", "4c", 0.0566, 0.25, 0.0816], ["Ag", "4c", 0.0574, 0.25, 0.5475], ["Ba", "4c", 0.2543, 0.25, 0.8066], ["Te", "4c", 0.3149, 0.25, 0.5196], ["Te", "4c", 0.4794, 0.25, 0.1886]], "relaxed_in": "r²SCAN+rVV10", "starting_structure": "a calculated one from the Materials Project", "slab": {"atoms": 40, "thickness_A": 23.6, "surface_cell": {"a": 4.6, "b": 10.91, "gamma": 90.0}}}, "ground_state": {"method": "r²SCAN+rVV10", "program": "our DFT code", "energy_above_hull_meV_per_atom": 0, "magnetic_order": "none"}, "notes_on_the_results": {"notes": ["The cut breaks 8.0 Ag–Te (2.90 to 2.92 Å) and 8.0 Ba–Te (3.49 Å) bonds per nm², besides 8.0 Ag–Ag (2.85 to 3.25 Å) contacts, for the two new faces together.", "The values leave out spin–orbit coupling, which takes the crystal's gap from 1.10 to 0.98 eV, and can move both band edges.", "Another cut of this face gives 0.67 J/m².", "The remaining notes are on the crystal's structure and ground state.", "An estimate puts this formula's other structure higher. It rests on a stored DFT result in VASP's r²SCAN+rVV10, shifted by a fit to the scale of our DFT code's r²SCAN+rVV10. Only the shift depends on a structure that a learned potential relaxed.", "The ground state's band edges weren't searched for again with spin–orbit coupling, so its gap with that may be too wide."]}, "run_times": {"this_property": ["The learned potential PET-OMat, first guess at the structure, which DFT may not use (20 atoms): 9 s on 4 vCPUs (Intel Xeon).", "The learned potential PET-OMat, screening and relaxations of candidate slabs, 3 runs (at most 128 atoms): from 51 s (1 face) to 12 min (14 faces) on 16 vCPUs (AMD EPYC), summing to 14 min.", "Our DFT code, r²SCAN+rVV10 relaxation in a fixed cell, 10 runs (cell with vacuum): from 21 s (20 atoms, 8 k-points, 5 steps) to 2.8 min (100 atoms, 4 k-points, 7 steps) on 16 vCPUs, summing to 9.8 min.", "Our DFT code, r²SCAN+rVV10 single point (60 atoms, 4 k-points, cell with vacuum): 7 s on one H100 GPU.", "Our DFT code, r²SCAN+rVV10 single point, 8 runs (20 atoms): from 15 s (6 k-points, cell with vacuum) to 55 s (28 k-points) on 4 vCPUs, summing to 4.0 min.", "Our DFT code, r²SCAN+rVV10 single point, 10 runs: from 7 s (20 atoms, 63 k-points) to 75 s (100 atoms, 4 k-points, cell with vacuum) on 16 vCPUs, summing to 5.7 min.", "Our DFT code, r²SCAN+rVV10 single point with band energies, 5 runs (cell with vacuum): from 44 s (40 atoms, 21 k-points, bands at 18 k-points) to 5.3 min (100 atoms, 4 k-points, bands at 12 k-points) on 16 vCPUs, summing to 12 min.", "Our DFT code, r²SCAN+rVV10 single point with band energies, 2 runs (20 atoms, bands at 1 k-point): 17 s (12 k-points) and 23 s (32 k-points) on 4 vCPUs (AMD EPYC).", "Our DFT code, HSE06 single point (20 atoms, 32 k-points): 24 s on 32 vCPUs (AMD EPYC).", "Our DFT code, HSE06 single point, 5 runs (cell with vacuum): from 48 s (20 atoms, 6 k-points) to 3.3 min (60 atoms, 2 k-points) on 16 vCPUs, summing to 9.0 min.", "Together these used 14 vCPU-hours and 7 s of an H100.", "These runs were for 5 cuts of its faces together."]}}